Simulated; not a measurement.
{"formula": "C6H10N8O8Zn3", "space_group": "P2_1/c", "property": "orbital make-up of the electronic states", "method": {"name": "r²SCAN+rVV10, with Löwdin's projections of the states", "program": "our DFT code", "known_error": "In our tests on 61 crystals, our DFT code and VASP agreed within 0.05 eV on a centre and 1 point on a share nine times in ten, but another choice of orbitals often changes a share by 10 to 60% of itself, and typically moves a centre by 0.1 eV, or by 0.3 for an early metal's d and 0.7 for a metal's p."}, "notes": ["Our DFT code projects the states on free atoms' orbitals, made orthogonal by Löwdin's method, and our own script averages over energy, so counts and shares are approximate.", "A shell's centre is the mean energy of the middle 80% of its filled states, over all its element's atoms, and its marks are the means around their 10% and 90% points. Its count includes its share of the bonds, so a formally empty shell has one too.", "In our tests against measurement (in arXiv:1505.05245 and arXiv:2007.11150), r²SCAN put the d states of Zn and Cd 1.6 to 3.2 eV too high.", "Energies are from the valence-band top, and states are counted down to −12 eV, or −17 for Zn 3d. A shell may have gaps between its marks, so its centre is a mean and needn't be a level. Weight in a distant band can pull a mark far out, and the centre too.", "The shares of the highest filled and the lowest empty state are means over any states that are degenerate with them. Those within 0.3 eV can differ, since a flatter band nearby can outweigh that state.", "The rest of the states lies in shells that aren't named, such as most elements' outer s, or in no orbital, as between the atoms. Most metals' empty p shells aren't projected on, so their neighbours' counts and shares take in part of that weight.", "The remaining notes are on the crystal's structure and ground state.", "The gap in r²SCAN+rVV10 is typically 20 to 30% too narrow, by our tests."], "caution": "Some of these results are doubtful; see the notes after them.", "values": {"filled_shells": {"Zn 3d": {"electrons_per_atom": 9.9, "centre_eV": -3.88, "lower_mark_eV": -5.3, "upper_mark_eV": -1.7}, "C 2p": {"electrons_per_atom": 2.4, "centre_eV": -5.4, "lower_mark_eV": -9.5, "upper_mark_eV": -1.5}, "O 2p": {"electrons_per_atom": 5.0, "centre_eV": -3.28, "lower_mark_eV": -7.2, "upper_mark_eV": -0.5}, "N 2p": {"electrons_per_atom": 3.4, "centre_eV": -4.25, "lower_mark_eV": -10.2, "upper_mark_eV": -1.2}, "H 1s": {"electrons_per_atom": 0.5, "centre_eV": -5.79, "lower_mark_eV": -7.9, "upper_mark_eV": -2.6}}, "shares_within_0.3_eV_of_the_valence_band_top_percent": {"O 2p": 69, "Zn 3d": 16, "N 2p": 8, "C 2p": 3, "the rest": 4}, "shares_within_0.3_eV_of_the_conduction_band_bottom_percent": {"N 2p": 87, "C 2p": 3, "O 2p": 2, "H 1s": 2, "the rest": 6}, "shares_of_the_highest_filled_state_percent": {"O 2p": 77, "Zn 3d": 19, "N 2p": 1, "C 2p": 1, "the rest": 2}, "shares_of_the_lowest_empty_state_percent": {"N 2p": 68, "C 2p": 11, "O 2p": 7, "H 1s": 6, "the rest": 8}}, "structure": {"cell": {"a": 7.563, "b": 14.565, "c": 6.453, "beta": 98.85}, "sites": [["Zn", "2a", 0, 0, 0], ["Zn", "4e", 0.4562, 0.2105, 0.2006], ["C", "4e", 0.2744, 0.6385, 0.7003], ["C", "4e", 0.3936, 0.0262, 0.174], ["C", "4e", 0.4199, 0.5708, 0.7562], ["O", "4e", 0.0354, 0.5493, 0.1937], ["O", "4e", 0.2545, 0.0535, 0.0614], ["O", "4e", 0.3445, 0.2383, 0.4416], ["O", "4e", 0.4733, 0.5788, 0.2687], ["N", "4e", 0.022, 0.7057, 0.6191], ["N", "4e", 0.1014, 0.623, 0.6342], ["N", "4e", 0.1412, 0.7315, 0.1738], ["N", "4e", 0.3016, 0.7286, 0.7258], ["H", "4e", 0.0804, 0.613, 0.1886], ["H", "4e", 0.1162, 0.5117, 0.1283], ["H", "4e", 0.2206, 0.2593, 0.4124], ["H", "4e", 0.4467, 0.5661, 0.9279], ["H", "4e", 0.4558, 0.0971, 0.7888]], "relaxed_in": "r²SCAN+rVV10", "starting_structure": "a measured one from the Crystallography Open Database"}, "ground_state": {"method": "r²SCAN+rVV10", "program": "our DFT code", "energy_above_hull_meV_per_atom": 172, "magnetic_order": "none"}, "notes_on_the_results": {"notes": ["What a shell has below the lowest energy that is counted, as in the 2s bands of N, O and F, is left out, so its count can be short. That limit may run through a band here, so the marks and centres of N 2p may depend on it."]}, "run_times": {"this_property": ["Our DFT code, r²SCAN+rVV10 single point with density of states (70 atoms, 48 k-points, 288-point k-mesh for the density of states): 3.0 min on 16 vCPUs (AMD EPYC)."]}}